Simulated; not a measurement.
{"formula": "MoTeSe", "space_group": "R3m", "property": "Pockels effect", "method": {"name": "r²SCAN perturbation theory for χ⁽²⁾, the Raman tensors and the Born charges, and r²SCAN+rVV10 finite displacements for the vibrations at Γ, in a clamped cell at 0 K and at low optical frequency", "program": "The DFT code, with our own scripts for combining those by Veithen, Gonze and Ghosez's formula", "known_error": "In our tests on three crystals whose gaps in r²SCAN are under 1.5 eV, CdSe's r was 0.9 times the measured one, GaAs's 1.4 times, and CuCl's had the wrong sign."}, "notes": ["r is in Voigt's notation, with x along a and z along c. Symmetry gives the entries that aren't listed, and all change sign in the inverted crystal.", "Each largest value is over all polarisations of the light and directions of the field. The field's sense, which isn't given, is the one that makes r positive, and its parts' signs follow that.", "A field E changes the refractive index n by −n³rE/2.", "The values leave out spin–orbit coupling.", "The remaining notes are on the crystal's structure and ground state.", "Without spin–orbit coupling, a narrow gap in r²SCAN+rVV10 of a compound of Sb, Te, Hg or Tl can be too wide as well as too narrow."], "structure": {"cell": {"a": 3.426, "c": 20.349}, "sites": [["Mo", "3a", 0, 0, 0], ["Te", "3a", 0, 0, 0.4245], ["Se", "3a", 0, 0, 0.2547]], "relaxed_in": "r²SCAN+rVV10", "starting_structure": "a calculated one from the Open Quantum Materials Database"}, "values": {"largest_r_pm_per_V": 2.61, "largest_n3r_pm_per_V": 57.3, "largest_n3r_over_the_permittivity_along_the_field_pm_per_V": 7.17, "of_the_largest_r": {"light_polarised": "along c", "field": "along c", "electrons_part_pm_per_V": 2.03, "ions_part_pm_per_V": 0.58, "clamped_permittivity_along_the_field": 7.99, "vibrations_that_give_most": [{"frequency_cm-1": 205, "part_pm_per_V": 0.64, "kinetic_energy": "52% on Te and 42% on Se"}]}, "r_pm_per_V": {"r33": -2.61, "r13": -0.07, "r22": -0.04, "r51": 0.03}, "electrons_parts_pm_per_V": {"r33": -2.03, "r13": 0.06, "r22": -0.16, "r51": 0.14}, "ions_parts_pm_per_V": {"r33": -0.58, "r13": -0.13, "r22": 0.12, "r51": -0.11}, "refractive_indices_for_light_polarised": {"across c": 4.236, "along c": 2.801}}, "ground_state": {"method": "r²SCAN+rVV10", "program": "dft", "energy_above_hull_meV_per_atom": 25, "magnetic_order": "none"}, "notes_on_the_results": {"notes": ["The electrons' response keeps r²SCAN's own gap, which is about 1.0 eV on its k-mesh, though a mesh can miss the band edges. The cell is clamped, as above its acoustic resonances, so the part that a piezoelectric strain adds is left out.", "The product n³r is largest for about the same light and field as r.", "The ratio of n³r to the clamped permittivity along the field is largest for about the same light and field as r."]}, "run_times": {"this_property": ["r²SCAN DFPT Raman tensors and χ⁽²⁾ with their ground state (3 atoms, 7×7×7 k-mesh, 10×10×10 k-mesh for the density and further k-points of its own for the field's response): 2.0 min on 16 vCPUs (Intel Xeon).", "r²SCAN+rVV10 finite-difference Γ-point phonons with their ground state (3 atoms, 432 k-points): 23 s on 16 vCPUs (Intel Xeon).", "r²SCAN DFPT permittivity and Born charges with their ground state (3 atoms, 432 k-points, further k-points of its own for the field's response): 22 s on 4 vCPUs (AMD EPYC).", "Together these used 40 vCPU-minutes."]}}